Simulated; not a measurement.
{"formula": "Rb2S2", "space_group": "Immm", "property": "electric field gradients and quadrupole couplings", "method": {"name": "r²SCAN+rVV10", "program": "dft", "known_error": "In our tests on 74 crystals, 83 quadrupole couplings of various elements lay typically 10% from the measured ones, and within 25% four times in five, though small ones can be far off."}, "notes": ["The gradients are for atoms at rest. Vzz is the tensor's principal value of largest size. A coupling is the size of eQVzz/h, for the isotope's tabulated quadrupole moment Q (Stone, IAEA, INDC(NDS)-0833, 2021).", "The remaining notes are on the crystal's structure and ground state.", "A real form can lie above another if it is made at high pressure or temperature. DFT can also misrank two forms, as r²SCAN puts rutile above anatase, and hcp Co above bcc.", "The gap in r²SCAN+rVV10 is typically 20 to 30% too narrow, by our tests."], "values": {"sites": {"Rb": {"Vzz_1e21_V_per_m2": -1.78, "asymmetry": 0.55, "Vzz_axis": "along b", "isotope": "87Rb", "quadrupole_coupling_size_MHz": 5.74, "highest_NQR_line_MHz": 3.01}, "S": {"Vzz_1e21_V_per_m2": 28.1, "asymmetry": 0.04, "isotope": "33S", "quadrupole_coupling_size_MHz": 47.2, "highest_NQR_line_MHz": 23.6}}}, "structure": {"cell": {"a": 4.942, "b": 6.856, "c": 8.585}, "sites": [["Rb", "4i", 0, 0, 0.2729], ["S", "4g", 0, 0.3453, 0]], "relaxed_in": "r²SCAN+rVV10", "starting_structure": "a calculated one from the Materials Project"}, "ground_state": {"method": "r²SCAN+rVV10", "program": "dft", "energy_above_hull_meV_per_atom": 15, "magnetic_order": "none"}, "notes_on_the_results": {"notes": ["The remaining notes are on the crystal's structure and ground state.", "The crystal lies 15 meV per atom above another structure of this formula, one built by analogy with a form of RbTe, in space group Pbam."]}, "run_times": {"this_property": ["r²SCAN+rVV10 single point with electric field gradients (4 atoms, 288 k-points): 6 s on 4 vCPUs (AMD EPYC)."]}}